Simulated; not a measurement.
{"formula": "RbNaLi6Si2O8", "space_group": "C2/m", "property": "elastic stiffness", "method": {"name": "r²SCAN, from the stresses under strains of about 1% with the atoms relaxed, at 0 K", "program": "dft", "known_error": "In our tests of r²SCAN on semiconductors and insulators without moments, the bulk modulus was typically 6% from the measured one (167 crystals), and the shear modulus 4%, mostly too high (57)."}, "notes": ["The constants are the independent ones, in Voigt's notation, with x along a and y in the plane of a and b.", "The first three moduli are a polycrystal's, as Hill's means of Reuss's and Voigt's bounds, and they give the sound speeds and the Debye temperature. The hydrostatic bulk modulus is a single crystal's, in the limit of zero pressure. The minimum conductivity is Cahill's estimate of what vibrations alone would carry in the same solid fully disordered, at high temperature, and isn't the crystal's.", "An elastically stable crystal can still have unstable vibrations.", "The remaining notes are on the crystal's structure and ground state.", "The gap in r²SCAN is typically 20 to 30% too narrow, by our tests."], "values": {"bulk_modulus_GPa": 71.5, "shear_modulus_GPa": 42.9, "young_modulus_GPa": 107, "poisson_ratio": 0.25, "elastically_stable": true, "elastic_constants_GPa": {"C11": 127, "C12": 44.7, "C13": 31.0, "C22": 147, "C23": 48.9, "C33": 126, "C44": 45.4, "C55": 36.3, "C66": 44.5, "C15": 8.7, "C25": 2.1, "C35": -7.3, "C46": 1.7}, "density_g_per_cm3": 2.9, "hydrostatic_bulk_modulus_GPa": 70.9, "bulk_modulus_bounds_GPa": [70.9, 72.0], "shear_modulus_bounds_GPa": [42.3, 43.5], "universal_anisotropy_index": 0.16, "bulk_over_shear_modulus": 1.66, "young_moduli_along_x_y_z_GPa": [108, 119, 105], "linear_compressibilities_along_x_y_z_per_TPa": [5.44, 3.41, 5.26], "longitudinal_sound_speed_km_per_s": 6.66, "transverse_sound_speed_km_per_s": 3.85, "mean_sound_speed_km_per_s": 4.27, "debye_temperature_K": 578, "minimum_lattice_thermal_conductivity_W_per_m_K": 1.7}, "structure": {"cell": {"a": 15.65, "b": 6.291, "c": 7.775, "beta": 90.53}, "sites": [["Rb", "4i", 0.2447, 0, 0.4693], ["Na", "4g", 0, 0.252, 0], ["Li", "4i", 0.0671, 0, 0.2839], ["Li", "4i", 0.3587, 0, 0.1345], ["Li", "8j", 0.0715, 0.2534, 0.6276], ["Li", "8j", 0.1866, 0.2574, 0.1385], ["Si", "4i", 0.1461, 0, 0.8599], ["Si", "4i", 0.4293, 0, 0.7081], ["O", "4i", 0.0522, 0, 0.7633], ["O", "4i", 0.1313, 0, 0.0683], ["O", "4i", 0.3839, 0, 0.8979], ["O", "4i", 0.4674, 0, 0.2576], ["O", "8j", 0.1004, 0.281, 0.3902], ["O", "8j", 0.1948, 0.219, 0.8018]], "relaxed_in": "r²SCAN", "starting_structure": "a calculated one from the Materials Project"}, "ground_state": {"method": "r²SCAN", "program": "dft", "energy_above_hull_meV_per_atom": 0, "magnetic_order": "none"}, "run_times": {"this_property": ["r²SCAN relaxation in a fixed cell for the elastic constants, 9 runs (36 atoms, 50 k-points): from 7 s (2 steps) to 42 s (6 steps) on 16 vCPUs (AMD EPYC), summing to 4.0 min."]}}